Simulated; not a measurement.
{"formula": "Cs8Au5I", "space_group": "I-4", "property": "Bader charges", "method": {"name": "r²SCAN, with Bader's analysis of the density", "program": "our DFT code", "known_error": "In our tests on over 100 crystals, our DFT code's and VASP's mean charges of an element differed by 0.01 e in the median, and by about 0.3 e at most, in perchlorates, where our DFT code's match a calculation with all the electrons."}, "notes": ["A Bader charge is not an oxidation state: in a salt it's usually smaller, and in an alloy it also counts how the atoms share the space.", "Our own script averages the atoms' charges, and gives any maximum of the density on a bond between two like atoms of a non-metal or metalloid to those atoms.", "Electrons between the atoms, as in an electride, count as an atom's unless the density has a maximum there.", "The values leave out spin–orbit coupling."], "values": {"mean_charges_e": {"Cs": 0.72, "Au": -0.98, "I": -0.83}, "mean_basin_volumes_Å3": {"Cs": 41.7, "Au": 52.4, "I": 58.5}}, "structure": {"cell": {"a": 10.976, "c": 10.87}, "sites": [["Cs", "8g", 0.0757, 0.3201, 0.9413], ["Cs", "8g", 0.0744, 0.1669, 0.3004], ["Au", "2a", 0, 0, 0], ["Au", "8g", 0.1298, 0.2498, 0.619], ["I", "2c", 0, 0.5, 0.25]], "relaxed_in": "r²SCAN", "starting_structure": "a calculated one from the Alexandria database"}, "ground_state": {"method": "r²SCAN", "program": "our DFT code", "energy_above_hull_meV_per_atom": 26, "magnetic_order": "none"}, "notes_on_the_results": {"notes": ["The remaining notes are on the crystal's structure and ground state.", "The ground state's Fermi level lies about 0.2 eV above a gap of about 3.0 eV, with 2 electrons between them for every 14 atoms."]}, "run_times": {"this_property": ["Our DFT code, r²SCAN single point with Bader charges (14 atoms, 192 k-points): 25 s on 16 vCPUs (AMD EPYC)."]}}